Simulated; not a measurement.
{"step": "the O vacancy + H₂ → 2 H on its cations", "site": "a vacancy of O", "place": "0.4 Å into the amorphous In₃GaZn₂O₈ from interface 1, amorphous In₃GaZn₂O₈ under amorphous Al₂O₃", "stack": "amorphous Al₂O₃ on amorphous In₃GaZn₂O₈", "series": ["the reactions of one O vacancy (at O216, a vacancy of O) in a stack of amorphous Al₂O₃ on amorphous In₃GaZn₂O₈, by the reagent", "the step the O vacancy + H₂ → 2 H on its cations, at the O vacancy of amorphous In₃GaZn₂O₈ in a stack of amorphous Al₂O₃ on amorphous In₃GaZn₂O₈, by its depth at interface 1, amorphous In₃GaZn₂O₈ under amorphous Al₂O₃", "the O vacancy + H₂ → 2 H on its cations, at the vacancy that O216 leaves in a stack of amorphous Al₂O₃ on amorphous InGa₃Zn₂O₈, and in stacks made from the same glass, by the channel's share of In among In and Ga"], "model": "The clean cell has 270 atoms and is 11.0 × 11.0 Å in the plane. It repeats 15 Å of amorphous In₃GaZn₂O₈ and 12 Å of amorphous Al₂O₃, with no vacuum. The periodic stack has 15 Å of amorphous In₃GaZn₂O₈ and 12 Å of amorphous Al₂O₃, with two abrupt interfaces and no hydrogen. Both glasses were melted and quenched together, with walls to keep their cations from mixing, on the learned potential NEP89, and then annealed on the learned potential PET-MAD, while a restraint kept the layers from polarising along the normal. This one was chosen from 8 that r²SCAN relaxed, by their energies, gaps, built-in fields and odd coordinations. It was quenched as InGaZnO₄, and In then replaced half of the Ga, evenly in depth and on the sites with more neighbours. r²SCAN aged it by keeping whichever of 882 local disturbances lowered it, and relaxed its atoms and its period at a fixed area. The glass rearranged on that replacement, with atoms moving by up to 2.1 Å, so a site may have other neighbours than in the InGaZnO₄ stack. It is one model of many possible local structures.", "method": "Plane-wave PAW DFT in our DFT code, with waves that fade out about a cutoff of 510 eV and end at 561, the one k-point (¼, ¼, ¼) and 0.01 eV of Gaussian smearing. A model of springs sketched routes for this step, with its possible partners and the sides from which they meet. PET-MAD and another learned potential followed those, and proposed 2 routes. The meta-GGA r²SCAN took a single point at each one's top, and relaxed the ends of each, with all atoms free in a fixed lattice. It ran a climbing-image nudged elastic band of five inner images on 1 of them. The screened hybrid HSE06 then relaxed that route's ends and band again. The values in the double range-separated hybrid HISS are single points on HSE06's structures. The values in r²SCAN+rVV10 and the GGA RPBE are single points on r²SCAN's structures. The periodic images of each stage's fitted dipole are removed by this study's own model of layered dielectrics. Every functional's start, top and end were solved with a search for lower electronic states. This is one step at one site of one model, and another mechanism can be lower. The energies have no vibrations, tunnelling or temperature.", "known_errors": "Against 10 measured activation energies of H₂'s reaction with dangling bonds and of the H's loss, with zero-point terms, HSE06 was 0.35 eV off on average (16% of their size). That missed our marks, but beat predicting no change between like cases. The others' mean misses were: HISS 0.36 eV (17%), r²SCAN 0.39 eV (18%). At the Si and Ge of a channel, its barriers counted from H₂ in the gas were on average 0.33 eV too low (21%), and its energies to free an H atom 0.48 eV too high (18%). Some of the measured barriers count from H₂ dissolved in the oxide, which could move that first error by 0.1 eV (6%) either way. Those are all in Si, SiGe, SiC or SiO₂, and no other material's, passivant's or step's energy was checked. In 162 cases drawn at random, a wider search from another seed found a top over 0.1 eV lower in r²SCAN for 11, by up to 1.05 eV (65% of its barrier). In 124 cases, VASP's r²SCAN barrier on the same structures differed by 0.01 eV on average (0.9%). A site alone was relaxed once from the clean stack's structure, with no search for lower forms. ", "conventions": "The reaction energy is the end's less the start's. Each is this route's own local minimum, with the reactants or the products side by side, and their lowest form can lie well under it. Atoms keep their numbers in the clean stack, but for added ones and the site's own H, which follow those, and z runs across the layers. Each near atom is given in one periodic image, so a bond may cross the cell's edge. An IAO charge is an atom's charge in our DFT code's intrinsic atomic orbitals.", "bonds_in_HSE06": {"broken": ["Ga11–Zn47", "Zn47–O240", "H271–H272"], "formed": ["In3–H272", "Ga11–H271", "Zn47–H271", "Zn47–H272"]}, "barrier_eV": {"HSE06": 0.83, "HISS": 0.97, "r²SCAN": 0.74, "r²SCAN+rVV10": 0.73, "RPBE": 0.68}, "reverse_barrier_eV": {"HSE06": 1.39, "HISS": 1.66, "r²SCAN": 1.29, "r²SCAN+rVV10": 1.26, "RPBE": 0.97}, "reaction_energy_eV": {"HSE06": -0.55, "HISS": -0.69, "r²SCAN": -0.54, "r²SCAN+rVV10": -0.53, "RPBE": -0.29}, "eV over the neutral site alone and H₂ in the gas": {"start": {"HSE06": 0.41, "HISS": 0.34, "r²SCAN": 0.32, "r²SCAN+rVV10": 0.21, "RPBE": 0.79}, "top": {"HSE06": 1.24, "HISS": 1.3, "r²SCAN": 1.06, "r²SCAN+rVV10": 0.93, "RPBE": 1.48}, "end": {"HSE06": -0.14, "HISS": -0.36, "r²SCAN": -0.22, "r²SCAN+rVV10": -0.33, "RPBE": 0.51}}, "agreement_of_the_functionals": {"spread_of_the_barrier": "0.29 eV, or 35% of HSE06's barrier", "all_give_the_reaction_energy_one_sign": true}, "paths": {"HSE06": {"distance_along_it_angstrom": [0.0, 0.64, 1.28, 1.89, 2.49, 3.18, 3.81], "uncorrected_energy_eV": [0.0, 0.07, 0.28, 0.83, 0.03, -0.44, -0.55], "lengths_angstrom": {"In3–H272": [2.38, 2.36, 2.33, 2.05, 1.8, 1.87, 1.96], "Ga11–Zn47": [2.43, 2.44, 2.5, 2.7, 2.93, 3.23, 3.34], "Ga11–H271": [3.33, 2.89, 2.5, 2.09, 1.68, 1.6, 1.6], "Zn47–O240": [2.23, 2.18, 2.11, 2.11, 2.17, 2.64, 3.02], "Zn47–H271": [2.55, 2.25, 2.02, 1.83, 1.8, 1.78, 1.8], "Zn47–H272": [2.43, 2.63, 2.52, 2.29, 2.25, 1.78, 1.67], "Al179–H271": [2.91, 2.83, 2.72, 2.65, 2.64, 2.73, 2.78], "H271–H272": [0.75, 0.75, 0.77, 1.08, 1.76, 2.16, 2.39]}}, "r²SCAN": {"distance_along_it_angstrom": [0.0, 0.67, 1.24, 1.95, 2.63, 3.25, 3.81], "uncorrected_energy_eV": [0.0, 0.06, 0.2, 0.74, -0.06, -0.45, -0.54], "lengths_angstrom": {"In3–H272": [2.36, 2.36, 2.32, 2.03, 1.81, 1.88, 1.96], "Ga11–Zn47": [2.4, 2.42, 2.45, 2.68, 2.97, 3.22, 3.31], "Ga11–H271": [3.34, 2.91, 2.55, 2.07, 1.64, 1.6, 1.6], "Zn47–O240": [2.22, 2.17, 2.12, 2.11, 2.21, 2.66, 3.01], "Zn47–H271": [2.57, 2.21, 2.03, 1.8, 1.79, 1.76, 1.78], "Zn47–H272": [2.4, 2.65, 2.53, 2.28, 2.19, 1.76, 1.66], "Al179–H271": [2.92, 2.9, 2.73, 2.65, 2.66, 2.74, 2.79], "H271–H272": [0.75, 0.75, 0.77, 1.1, 1.84, 2.18, 2.38]}}}, "hydrogen's_vibrations_in_r²SCAN": {"moving_atoms_with_all_others_held": ["H271", "H272"], "harmonic_modes_per_cm": {"start": [307, 358, 383, 554, 723, 4263], "top": ["974i", 578, 759, 1009, 1086, 1319], "end": [581, 654, 707, 1091, 1483, 1945], "H₂ in the gas": [4437]}, "zero_point_energy_to_add_eV": {"barrier": {"H": -0.114, "D": -0.08}, "top_over_H₂_in_the_gas": {"H": 0.02, "D": 0.01}, "reverse_barrier": {"H": -0.106, "D": -0.075}, "reaction_energy": {"H": -0.008, "D": -0.006}}}, "rates": {"about": "Estimates as (kT/h) exp(−barrier/kT), with any zero-point term above, and with no entropy or tunnelling. They are for atoms that already lie as at that end, so the supply of a reactant isn't in them. A barrier under 0.15 eV has none, nor has a path with no top between its ends, or an end that is held or that lies over a dip. The isotope ratio is from the harmonic partition functions of the modes above. An error of 0.1 eV is a factor of 18 at 125 °C, and of 6 at 400 °C.", "forward at 125 °C": {"log10_per_second": {"HSE06": 3.9, "HISS": 2.1, "r²SCAN": 5.0, "r²SCAN+rVV10": 5.1, "RPBE": 5.8}, "spread_in_decades": 3.7, "rate_over_that_with_D_for_every_moving_H": 4.2}, "forward at 400 °C": {"log10_per_second": {"HSE06": 7.8, "HISS": 6.7, "r²SCAN": 8.5, "r²SCAN+rVV10": 8.5, "RPBE": 8.9}, "spread_in_decades": 2.2, "rate_over_that_with_D_for_every_moving_H": 2.8}, "reverse at 125 °C": {"log10_per_second": {"HSE06": -3.3, "HISS": -6.8, "r²SCAN": -2.1, "r²SCAN+rVV10": -1.7, "RPBE": 2.0}, "spread_in_decades": 8.8, "rate_over_that_with_D_for_every_moving_H": 2.6}, "reverse at 400 °C": {"log10_per_second": {"HSE06": 3.5, "HISS": 1.5, "r²SCAN": 4.3, "r²SCAN+rVV10": 4.5, "RPBE": 6.7}, "spread_in_decades": 5.2, "rate_over_that_with_D_for_every_moving_H": 1.9}}, "electrons_in_HSE06": {"gap of amorphous In₃GaZn₂O₈, eV": 2.26, "start": {"iao_charges": {"H271": 0.05, "H272": 0.01, "Ga11": 0.41, "Al179": 1.25, "Zn47": 1.36}, "localised orbitals over the valence edge of amorphous In₃GaZn₂O₈": [{"eV": 1.38, "spin": "both", "filling": 1.0, "largest_shares": {"Ga11": 0.28, "Zn47": 0.22, "O246": 0.08, "O193": 0.07}}]}, "top": {"iao_charges": {"H271": -0.05, "H272": -0.2, "Ga11": 0.64, "Al179": 1.25, "Zn47": 1.5}, "localised orbitals over the valence edge of amorphous In₃GaZn₂O₈": [{"eV": 1.35, "spin": "both", "filling": 1.0, "largest_shares": {"H272": 0.22, "Ga11": 0.15, "H271": 0.13, "Zn47": 0.08}}]}, "end": {"iao_charges": {"H271": -0.31, "H272": -0.38, "Ga11": 0.98, "Al179": 1.28, "Zn47": 1.5}, "localised orbitals over the valence edge of amorphous In₃GaZn₂O₈": [{"eV": 0.28, "spin": "both", "filling": 1.0, "largest_shares": {"O246": 0.28, "H272": 0.2, "O268": 0.08, "Zn47": 0.06}}]}}, "ends_in_HSE06": {"start": [{"atom": "H271", "bonds_angstrom": {"H272": 0.75}}, {"atom": "H272", "bonds_angstrom": {"H271": 0.75}}, {"atom": "Ga11", "bonds_angstrom": {"O193": 1.876, "O106": 1.936, "O101": 1.992, "Zn47": 2.428}, "bond_angles_degrees": [95.0, 95.5, 107.7, 112.2, 116.2, 128.3]}, {"atom": "Al179", "bonds_angstrom": {"O112": 1.743, "O106": 1.751, "O134": 1.801, "O62": 1.807}, "bond_angles_degrees": [87.4, 107.3, 109.7, 110.6, 116.7, 123.1]}, {"atom": "Zn47", "bonds_angstrom": {"O246": 1.872, "O226": 2.227, "O240": 2.233, "Ga11": 2.428}, "bond_angles_degrees": [68.7, 100.4, 112.7, 120.2, 121.9, 122.7]}], "end": [{"atom": "H271", "bonds_angstrom": {"Ga11": 1.604, "Zn47": 1.804}, "bond_angles_degrees": [156.8]}, {"atom": "H272", "bonds_angstrom": {"Zn47": 1.674, "In3": 1.957}, "bond_angles_degrees": [109.5]}, {"atom": "Ga11", "bonds_angstrom": {"H271": 1.604, "O193": 1.812, "O106": 1.869, "O101": 1.894}, "bond_angles_degrees": [97.7, 99.2, 101.8, 112.1, 118.3, 123.2]}, {"atom": "Al179", "bonds_angstrom": {"O112": 1.732, "O106": 1.763, "O134": 1.801, "O62": 1.81}, "bond_angles_degrees": [87.4, 107.5, 107.6, 110.2, 118.2, 123.0]}, {"atom": "Zn47", "bonds_angstrom": {"H272": 1.674, "H271": 1.804, "O246": 1.853, "O226": 2.029}, "bond_angles_degrees": [86.6, 97.9, 98.3, 101.2, 118.7, 139.1]}]}, "near_atoms_in_HSE06_angstrom": {"start": {"H272": [-0.02, 0.48, 0.36], "H271": [0.25, 0.08, -0.21], "In3": [-0.85, 2.13, -1.13], "Zn47": [-1.42, -1.4, 1.02], "O266": [0.69, 1.12, -2.3], "O62": [1.94, 0.17, 2.0], "O226": [-1.26, 0.28, 2.47], "O246": [-2.43, -1.29, -0.55], "O112": [2.63, -0.88, -0.74], "Zn59": [2.54, 0.99, -1.26], "O268": [-1.9, 2.18, 0.61], "Al179": [2.61, -1.15, 0.98], "Al192": [0.42, 0.37, 3.04], "Ga11": [0.35, -3.06, 0.88], "O103": [-2.11, 0.93, -2.34], "O138": [0.92, 3.16, -0.73], "O260": [0.31, 2.2, 2.56], "O106": [2.24, -2.84, 1.24], "O215": [0.4, -1.28, 3.87], "O193": [0.17, -4.16, -0.63], "O240": [-2.33, -1.94, 2.98], "Al153": [-2.89, -0.24, 3.31], "Al164": [-0.79, -2.61, 3.62], "Al182": [3.6, 0.73, 2.69], "O101": [-0.06, -3.92, 2.64], "O134": [4.23, -0.78, 1.69], "O264": [1.08, 4.93, 1.34], "Al149": [-5.28, -1.14, 0.79], "Al178": [0.84, -5.39, 2.92]}, "top, those over 0.1 Å from the start": {"H272": [0.0, 0.0, 0.0], "H271": [0.07, -1.02, 0.35], "In3": [-0.71, 1.73, -0.83], "Zn47": [-1.6, -1.24, 1.07], "O246": [-2.46, -1.4, -0.56], "O268": [-2.0, 2.16, 0.67], "O101": [-0.09, -3.83, 2.54]}, "end, those over 0.1 Å from the start": {"H272": [-0.04, 0.4, -0.03], "H271": [-0.08, -1.8, 0.89], "In3": [-0.76, 1.96, -0.96], "Zn47": [-1.29, -0.49, 0.62], "O268": [-2.02, 2.15, 0.67], "Ga11": [0.51, -3.29, 0.87], "Al182": [3.65, 0.66, 2.63]}}, "run_times": ["r²SCAN relaxation in our DFT code (270 atoms): 64 s on 16 vCPUs (AMD EPYC).", "r²SCAN single point with a search for lower states in our DFT code, 5 runs (269 to 271 atoms): 129 to 209 s each on 16 vCPUs (AMD EPYC).", "sketches of the reaction's routes from a model of springs: 5 s on 2 vCPUs (AMD EPYC).", "searches for saddles and their ends with a learned potential, and not DFT (271 atoms): 25 s on one shared H100.", "r²SCAN single point in our DFT code, 2 runs (271 atoms): 51 to 61 s each on 16 vCPUs (AMD EPYC).", "r²SCAN relaxation of a reaction's end in our DFT code, 5 runs (269 to 271 atoms): 92 to 161 s each on 16 vCPUs (AMD EPYC).", "search of the reaction's routes with the learned potential PET-MAD (271 atoms): 1,236 s on 16 vCPUs (AMD EPYC).", "r²SCAN elastic band in our DFT code (271 atoms): 1,526 s on 16 vCPUs (AMD EPYC).", "HSE06 relaxation in our DFT code (270 atoms): 32 s on one H200.", "HSE06 single point with a search for lower states in our DFT code (270 atoms): 598 s on 32 vCPUs (AMD EPYC).", "HSE06 relaxation of a reaction's end in our DFT code, 3 runs (269 to 271 atoms): 18 to 23 s each on one H100.", "HSE06 elastic band in our DFT code (271 atoms): 103 s on one H100.", "HSE06 single point with a search for lower states in our DFT code, 2 runs (271 atoms): 38 to 42 s each on one H100.", "HSE06 single point with a search for lower states in our DFT code, 2 runs (269 to 271 atoms): 35 to 37 s each on one H200.", "HISS single point with a search for lower states in our DFT code, 3 runs (269 to 271 atoms): 52 to 66 s each on one H100.", "HISS single point with a search for lower states in our DFT code (270 atoms): 909 s on 32 vCPUs (Intel Xeon).", "HISS single point with a search for lower states in our DFT code (271 atoms): 120 s on one H200.", "RPBE single point with a search for lower states in our DFT code, 5 runs (269 to 271 atoms): 137 to 156 s each on 16 vCPUs (AMD EPYC).", "r²SCAN+rVV10 single point with a search for lower states in our DFT code, 5 runs (269 to 271 atoms): 170 to 206 s each on 16 vCPUs (AMD EPYC).", "r²SCAN displacements of hydrogen in our DFT code, 3 runs (271 atoms): 393 to 416 s each on 16 vCPUs (AMD EPYC)."]}